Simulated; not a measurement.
{"formula": "BaSc2Si3O10", "space_group": "P2_1/m", "property": "orbital make-up of the electronic states", "method": {"name": "r²SCAN, with Löwdin's projections of the states", "program": "our DFT code", "known_error": "In our tests on 61 crystals, our DFT code and VASP agreed within 0.05 eV on a centre and 1 point on a share nine times in ten, but another choice of orbitals often changes a share by 10 to 60% of itself, and typically moves a centre by 0.1 eV, or by 0.3 for an early metal's d and 0.7 for a metal's p."}, "notes": ["Our DFT code projects the states on free atoms' orbitals, made orthogonal by Löwdin's method, and our own script averages over energy, so counts and shares are approximate.", "A shell's centre is the mean energy of the middle 80% of its filled states, over all its element's atoms, and its marks are the means around their 10% and 90% points. Its count includes its share of the bonds, so a formally empty shell has one too.", "What a shell has below the lowest energy that is counted, as in the 2s bands of N, O and F, is left out, so its count can be short.", "Energies are from the valence-band top, and states are counted down to −12 eV, or −17 for Ba 5p. A shell may have gaps between its marks, so its centre is a mean and needn't be a level. Weight in a distant band can pull a mark far out, and the centre too.", "The shares of the highest filled and the lowest empty state are means over any states that are degenerate with them. Those within 0.3 eV can differ, since a flatter band nearby can outweigh that state.", "The rest of the states lies in shells that aren't named, such as most elements' outer s, or in no orbital, as between the atoms. Most metals' empty p shells aren't projected on, so their neighbours' counts and shares take in part of that weight.", "The empty d shell of Ba is projected on for the shares, and not for the counts.", "The d shells of Ba and Sc are wide enough to take in part of the neighbours' states, so their weight in the filled states can be too high.", "These states are calculated without spin–orbit coupling, which would split Ba 5p.", "The remaining notes are on the crystal's structure and ground state.", "The gap in r²SCAN is typically 20 to 30% too narrow, by our tests."], "structure": {"cell": {"a": 5.281, "b": 11.946, "c": 6.603, "beta": 107.19}, "sites": [["Ba", "2e", 0.2395, 0.25, 0.4757], ["Sc", "4f", 0.1518, 0.6018, 0.1777], ["Si", "2e", 0.427, 0.25, 0.0119], ["Si", "4f", 0.3029, 0.5537, 0.7105], ["O", "2e", 0.1239, 0.25, 0.8611], ["O", "2e", 0.6542, 0.25, 0.8929], ["O", "4f", 0.1018, 0.5425, 0.8576], ["O", "4f", 0.1485, 0.6116, 0.4865], ["O", "4f", 0.4565, 0.0609, 0.699], ["O", "4f", 0.4586, 0.1423, 0.1684]], "relaxed_in": "r²SCAN", "starting_structure": "a measured one from the Crystallography Open Database"}, "values": {"filled_shells": {"Ba 5p": {"electrons_per_atom": 5.9, "centre_eV": -10.12, "lower_mark_eV": -10.3, "upper_mark_eV": -8.9}, "Sc 3d": {"electrons_per_atom": 1.1, "centre_eV": -2.71, "lower_mark_eV": -4.9, "upper_mark_eV": -0.9}, "Si 3p": {"electrons_per_atom": 0.9, "centre_eV": -4.09, "lower_mark_eV": -6.5, "upper_mark_eV": -2.0}, "O 2p": {"electrons_per_atom": 5.1, "centre_eV": -2.37, "lower_mark_eV": -5.3, "upper_mark_eV": -0.5}}, "shares_within_0.3_eV_of_the_valence_band_top_percent": {"O 2p": 95, "Sc 3d": 2, "Ba 5d": 1, "the rest": 2}, "shares_within_0.3_eV_of_the_conduction_band_bottom_percent": {"Sc 3d": 87, "O 2p": 6, "Ba 5d": 2, "Si 3p": 1, "the rest": 4}, "shares_of_the_highest_filled_state_percent": {"O 2p": 97, "Sc 3d": 1, "Ba 5d": 1, "the rest": 2}, "shares_of_the_lowest_empty_state_percent": {"Sc 3d": 94, "O 2p": 3, "Ba 5d": 1, "Si 3p": 1, "the rest": 2}}, "ground_state": {"method": "r²SCAN", "program": "our DFT code", "energy_above_hull_meV_per_atom": 0, "magnetic_order": "none"}, "notes_on_the_results": {"notes": ["The highest energy at which Ba 5p holds most of the states is −9.96 eV, and the next band begins 2.05 eV above that."]}, "run_times": {"this_property": ["Our DFT code, r²SCAN single point with density of states, 2 runs (32 atoms, 60 k-points, 495-point k-mesh for the density of states): 49 s to 1.9 min each on 16 vCPUs (AMD EPYC).", "Of these, the runs added for the analysis of the shells used 13 vCPU-minutes.", "Of these, the runs added for the analysis of the band edges used 30 vCPU-minutes."]}}